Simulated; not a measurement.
{"formula": "BaYSi4", "space_group": "Pbam", "property": "Bader charges", "method": {"name": "r²SCAN, with Bader's analysis of the density", "program": "our DFT code", "known_error": "In our tests on over 100 crystals, our DFT code's and VASP's mean charges of an element differed by 0.01 e in the median, and by about 0.3 e at most, in perchlorates, where our DFT code's match a calculation with all the electrons."}, "notes": ["Sites are numbered by element in the order of the structure's list, and are given only where an element's atoms differ by 0.05 e or more.", "A Bader charge is not an oxidation state: in a salt it's usually smaller, and in an alloy it also counts how the atoms share the space.", "Our own script averages the atoms' charges, and gives any maximum of the density on a bond between two like atoms of a non-metal or metalloid to those atoms.", "Electrons between the atoms, as in an electride, count as an atom's unless the density has a maximum there."], "structure": {"cell": {"a": 7.989, "b": 15.414, "c": 4.461}, "sites": [["Ba", "4g", 0.1202, 0.1508, 0], ["Y", "4g", 0.1289, 0.4123, 0], ["Si", "4h", 0.0295, 0.6936, 0.5], ["Si", "4h", 0.1204, 0.5455, 0.5], ["Si", "4h", 0.1292, 0.9578, 0.5], ["Si", "4h", 0.2275, 0.8084, 0.5]], "relaxed_in": "r²SCAN", "starting_structure": "a calculated one from the Alexandria database"}, "values": {"mean_charges_e": {"Ba": 1.22, "Y": 1.52, "Si": -0.68}, "charges_of_unlike_sites_e": {"Si1": -0.65, "Si2": -0.8, "Si3": -0.64, "Si4": -0.65}, "mean_basin_volumes_Å3": {"Ba": 26.8, "Y": 16.4, "Si": 23.5}}, "ground_state": {"method": "r²SCAN", "program": "our DFT code", "energy_above_hull_meV_per_atom": 94, "magnetic_order": "none"}, "run_times": {"this_property": ["Our DFT code, r²SCAN single point with Bader charges (24 atoms, 180 k-points): 31 s on 16 vCPUs (Intel Xeon)."]}}